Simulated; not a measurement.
{"formula": "Ca2Pd3Ga4", "space_group": "Cmce", "property": "Bader charges", "method": {"name": "r²SCAN, with Bader's analysis of the density", "program": "our DFT code", "known_error": "In our tests on over 100 crystals, our DFT code's and VASP's mean charges of an element differed by 0.01 e in the median, and by about 0.3 e at most, in perchlorates, where our DFT code's match a calculation with all the electrons."}, "notes": ["Sites are numbered by element in the order of the structure's list, and are given only where an element's atoms differ by 0.05 e or more.", "A Bader charge is not an oxidation state: in a salt it's usually smaller, and in an alloy it also counts how the atoms share the space.", "Our own script averages the atoms' charges, and gives any maximum of the density on a bond between two like atoms of a non-metal or metalloid to those atoms.", "Electrons between the atoms, as in an electride, count as an atom's unless the density has a maximum there."], "structure": {"cell": {"a": 5.6, "b": 15.17, "c": 7.772}, "sites": [["Ca", "8f", 0, 0.107, 0.4002], ["Pd", "4a", 0, 0, 0], ["Pd", "8e", 0.25, 0.268, 0.25], ["Ga", "8e", 0.25, 0.4361, 0.25], ["Ga", "8f", 0, 0.1839, 0.0154]], "relaxed_in": "r²SCAN", "starting_structure": "a calculated one from the Alexandria database"}, "values": {"mean_charges_e": {"Ca": 1.37, "Pd": -0.91, "Ga": 0.0}, "charges_of_unlike_sites_e": {"Pd1": -1.07, "Pd2": -0.83, "Ga1": -0.12, "Ga2": 0.11}, "mean_basin_volumes_Å3": {"Ca": 13.6, "Pd": 21.8, "Ga": 18.1}}, "ground_state": {"method": "r²SCAN", "program": "our DFT code", "energy_above_hull_meV_per_atom": 52, "magnetic_order": "none"}, "run_times": {"this_property": ["Our DFT code, r²SCAN single point with Bader charges (18 atoms, 320 k-points): 37 s on 16 vCPUs (Intel Xeon)."]}}